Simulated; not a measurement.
{"formula": "CaY2Ga6", "space_group": "P6/mmm", "property": "optical response and colour of a metal", "method": {"name": "r²SCAN", "program": "dft", "known_error": "In our tests on 21 metals, its reflectance near 633 nm missed the measured one by 4 percentage points in the median, but by 19 to 28 in copper, TiN and AuAl₂, and in an earlier test by 38 in VN."}, "notes": ["The spectrum is that of independent particles, without local fields or spin–orbit coupling. The free electrons' damping isn't calculated, but taken as 0.1 eV. The transitions between bands are smeared by 0.1 eV, and their lifetimes, which would smooth peaks and dips, are left out.", "A reflectance is a flat surface's at normal incidence, and the colour is that of its mirror reflection in daylight. They and ε are means over polarisations. The film is free-standing and has that mean ε, and the sunlight is AM1.5G. The sphere is far smaller than the wavelength, and a value for a range is a mean over photon energy. The dip is the lowest clear local minimum from 390 to 750 nm, and its place is only rough.", "The lowest plasmon is taken as the first energy at which ε₁ rises through zero with an ε₂ under 2, or under 5 if that zero is sharp. The strongest peak of energy loss can lie far higher. Over 8 eV ε₁ often grazes zero, so the plasmon can be many eV wide, and another zero could have counted. Its energy hasn't been tested against measurement."], "values": {"unscreened_plasma_energy_of_free_electrons_eV": 3.84, "polarisation_of_plasmon_and_onset": "none, as they are those of the mean ε", "lowest_plasmon_eV": 13.8, "interband_onset_eV": null, "reflectance_percent": {"450 nm": 38, "550 nm": 45, "633 nm": 55, "650 nm": 56}, "permittivity_at_633_nm": {"ε1": -3.0, "ε2": 19}, "dip_in_reflectance": {"wavelength_nm": 440, "reflectance_percent": 38}, "interband_ε2": {"0.5 eV": 38, "0.75 eV": 20, "1 eV": 17, "1.25 eV": 14, "1.5 eV": 13, "2 eV": 17, "3 eV": 11, "5 eV": 9.0}, "plasmonic_quality_−ε1/ε2_at_633_nm": 0.16, "colour_CIELAB": {"L*": 74, "a*": 5, "b*": 9, "C*": 11}, "sunlight_absorbed_by_an_opaque_piece_percent": 50, "daylight_through_a_10_nm_film_percent": 33, "width_of_hyperbolic_range_eV": 0.0, "absorption_of_a_small_sphere_in_water_um2_per_um3": {"400 to 700 nm": 16, "700 to 1350 nm": 7.2}, "mean_interband_ε2_from_800_to_2500_nm": 18}, "structure": {"cell": {"a": 7.262, "c": 4.217}, "sites": [["Ca", "1a", 0, 0, 0], ["Y", "2c", "1/3", "2/3", 0], ["Ga", "6k", 0.3348, 0, 0.5]], "relaxed_in": "r²SCAN", "starting_structure": "a calculated one from the Alexandria database"}, "ground_state": {"method": "r²SCAN", "program": "dft", "energy_above_hull_meV_per_atom": 16, "magnetic_order": "none"}, "notes_on_the_results": {"notes": ["The free electrons' plasma energy is 3.84 eV (3.8 across c and 3.9 along c). The mean ε₁ first rises through zero at 1.17 eV, but with an ε₂ of 16 that is too damped to count as a plasmon. The lowest zero that is sharp, or has little loss, is the plasmon at 13.80 eV.", "Up to 8 eV, the mean ε₂ of the transitions between bands has local peaks of 26 at 1.8 eV and 17 at 3.5 eV. It is already over 1 at 0.3 eV, the lowest energy that is looked at, so no onset is given. A clear window, in which it stays under 1 just above the plasmon, is looked for only where the plasmon lies under 5 eV.", "At 633 nm, by axis, ε is −6.3 + 23i across c and 3.5 + 13i along c. Depending on the polarisation, it reflects 61% across c and 43% along c, a contrast of 19 points by the unrounded values.", "Between 0.5 and 5 eV, a small sphere of it in water absorbs with its most prominent peak at 1.37 eV, where its cross-section for each volume is 11 μm² per μm³ and ε is −2.2 + 6.6i for the polarisation that absorbs most. By 5 eV that cross-section has risen further, to 56. The sphere's plasmon needs ε₁ near −3.5 and a small ε₂.", "From 3.61 eV to 4.41 eV, ε₁ is negative for one polarisation and positive for another, and that is the widest of several such stretches. But to count as hyperbolic it has to be larger in size than ε₂ in both, and no such range is 0.05 eV wide. Within that stretch it comes nearest at 4.03 eV, where ε is −3.2 + 15i across c and 2.4 + 11i along c."]}, "run_times": {"this_property": ["r²SCAN single point with independent-particle optics (9 atoms, 360 k-points, 127 bands, k·p interpolation between the k-points): 79 s on 4 vCPUs (AMD EPYC)."]}}